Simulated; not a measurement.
{"step": "SiF2N(CH3)2* → SiFN(CH3)2* + F*", "face": "CoSi₂(110)", "about": "Part of a network of reactions for the thermal atomic layer deposition of CoSi2 on itself. The slab was cut from the crystal at rev-vdW-DF2's lattice (a = 5.349 Å), and is 7.6 Å thick, with its lowest 60% of atoms held and Co and Si outermost. In rev-vdW-DF2 its surface energy is 16% above that of the lowest face that was tried, (111), at chemical potentials midway between those of the film's equilibria with its two neighbouring solids. In rev-vdW-DF2's tests of this slab with Cl, CO and an adatom, a finer k-mesh than the energies' moved an energy of adsorption by up to 0.03 eV (1.8%), a wider cell (where the site was the same) by 0.02 eV (1.3%), and more held layers by 0.03 eV (1.8%), where the percentages are of those energies' mean size.", "method": "Plane-wave PAW DFT in our DFT code. rev-vdW-DF2 made the structures and vibrations, from starts that learned potentials proposed, and r²SCAN+rVV10, optB88-vdW and RPBE are single points on those structures. optB88-vdW is close kin to rev-vdW-DF2, so their agreement shows little, and RPBE has no dispersion, so it binds large fragments too weakly. A star marks what is adsorbed. Each fragment is alone in its cell on a clean face, where a film that grows is crowded and rough. Energies are electronic, with no zero-point energy unless they say so. The slab is Co30Si60, with its lowest 54 atoms held, in a cell of 1.21 nm² by 27.5 Å, with a dipole correction. Its k-mesh is 2×2 shifted for structures and 3×3 shifted for energies, which are extrapolated from a Gaussian smearing of 0.2 eV. Each energy had a search for lower electronic states. rev-vdW-DF2's also tested for a magnet, and the other methods have spin only where it found one. Wavenumbers are with the slab held still, so by the reduced mass the stretch of a bond to one of its atoms is too low, by up to about half where that atom is much the lighter. Reactants and products are each at their lowest found, and apart, from runs that aren't among those timed here. Atoms count as bonded within 1.22 times the sum of their covalent radii plus 0.1 Å, and hollows of different stacking aren't told apart.", "search": "The learned potential PET-MAD began 18 scans and 40 guesses with the bonds half made, and refined the lowest, which it also tried at 24 other places. Another learned potential climbed from 32 copies of the lowest tops. DFT tried 2 of the lowest paths, and a lower one may exist. Moves between sites and conformers are taken to be faster than the step. One calculator jumped between all these structures, which is the likely cause of any warning on its trajectory's energy.", "known_errors": ["Against 15 barriers of small molecules on Ru, Rh, Ir and NiAl, derived from measurements (three are those of functionals that match molecular beams, one of them RPBE), the mean absolute error was 0.41 eV (46% of the mean size) in rev-vdW-DF2, 0.50 (55%) in r²SCAN+rVV10, 0.35 (39%) in optB88-vdW and 0.16 (18%) in RPBE. On average rev-vdW-DF2 put the 7 from the gas 0.56 eV (77%) too low, the 5 splittings on the surface 0.29 eV (31%) too low and the 3 recombinations 0.28 eV (22%) too high. In rev-vdW-DF2, 29 differences between them of over 0.2 eV (0.87 on average) were 58% off, and 86% had the right sign. So rev-vdW-DF2 missed our pass mark (0.2 eV and 25%, with differences under 50% off and 85% right in sign). RPBE met it. Trends between faces are barely tested. No measured case had a halogen, a precursor or a large ligand, or was on Mo or a silicide.", "A random 162 steps were searched again on PET-MAD alone, about three times as hard and from another seed. In rev-vdW-DF2 its top was over 0.1 eV lower (about 14% of a typical barrier) in 24, and that much higher in 11. Only 10 of the lower ones were converged saddles that lead to the products, and those were at most 0.5 eV lower.", "As a test of the program alone, VASP made r²SCAN+rVV10 single points on the same structures for 1099 steps of smaller fragments without spin. Its barriers differed from our DFT code's by a mean 0.004 eV (0.6% of their mean size), and by at most 0.03."], "outcome": "The top is a saddle that was converged on DFT's forces, with a negative curvature along its mode. DFT relaxations from its two sides gave the structures before and after it. Those could stop at 0.05 eV/Å, so either may be a shelf and no true minimum.", "top_above_the_reactants_eV": {"rev-vdW-DF2": 0.66, "r²SCAN+rVV10": 0.69, "optB88-vdW": 0.65, "RPBE": 0.35, "range": "0.34 eV, 58% of their mean size (0.04 eV without RPBE)"}, "reaction_energy_eV": {"rev-vdW-DF2": 0.6, "r²SCAN+rVV10": 0.71, "optB88-vdW": 0.55, "RPBE": 0.79, "range": "0.24 eV, 36% of their mean size (0.16 eV without RPBE)", "signs": "agree"}, "rates": {"about": "By transition-state theory, at kT/h over the highest in free energy of the top and the two sides, with no tunnelling, diffusion or count of equivalent paths. Where two fragments meet, a constant is per site, and is to be multiplied by both coverages. The adsorbate's atoms vibrate harmonically on a rigid slab, with imaginary modes and those under 50 cm⁻¹ raised to that, which understates the entropy of what is loosely bound.", "°C": [200, 300, 400], "forward": {"rev-vdW-DF2_zero_point_change_to_the_top_eV": -0.05, "rev-vdW-DF2_prefactor_over_the_top_at_300_°C_per_s": "6.9e+13", "log10_rate_constant_per_s": {"rev-vdW-DF2": [6.6, 7.8, 8.6], "r²SCAN+rVV10": [5.4, 6.8, 7.8], "optB88-vdW": [7.1, 8.2, 9.0], "RPBE": [4.6, 6.1, 7.2], "range": [2.5, 2.1, 1.8], "range_without_RPBE": [1.7, 1.4, 1.2]}}, "backward": "In every method its free energy only falls, so it's at the theory's ceiling of kT/h, about 1e13 per s."}, "in_rev-vdW-DF2": {"apart": {"SiF2N(CH3)2*": "N to 1 Si; Si to 1 Co and 1 Si", "SiFN(CH3)2*": "N to 1 Si; Si to 1 Co and 1 Si", "F*": "F to 1 Si"}, "along_the_path": {"before": {"eV_against_the_top_on_the_structures_mesh": -0.04, "parting_Si10–F12_Å": 1.66, "bonded": "Si to 1 Co"}, "top": {"eV_against_the_top_on_the_structures_mesh": 0.0, "parting_Si10–F12_Å": 2.08, "bonded": "Si to 1 Co and 1 Si; F to 1 Si"}, "after": {"eV_against_the_top_on_the_structures_mesh": -0.06, "parting_Si10–F12_Å": 2.87, "bonded": "Si to 1 Co; F to 1 Si"}}, "at_the_top": {"bonds_to_the_slab_Å": {"Si10–Co(s)": [2.18], "Si10–Si(s)": [2.79], "F12–Si(s)": [1.79]}, "own_bonds_Å": {"C1–N5": 1.46, "N5–C6": 1.46, "N5–Si10": 1.7, "Si10–F11": 1.62, "Si10–F12": 2.08}, "bader_charge_e": -0.4, "bader_charges_e": {"C1": 0.34, "N5": -1.47, "C6": 0.34, "Si10": 2.07, "F11": -0.87, "F12": -0.89}, "work_function_eV": {"clean": 5.09, "with_it": 4.56}, "d_band_centre_of_the_bonded_atoms_when_clean_eV": -1.17, "largest_move_of_a_slab_atom_Å": 0.22, "wavenumbers_cm-1": "68i 32 44 63 99 115 144 173 203 224 245 259 296 353 410 454 690 810 986 1054 1082 1131 1159 1285 1397 1421 1425 1440 1449 1472 2898 2908 2944 2952 3012 3046", "structure_Å": "C1 0.00 0.00 4.79; H2 -0.63 0.50 5.54; H3 0.95 0.54 4.72; H4 0.20 -1.03 5.13; N5 -0.67 -0.02 3.49; C6 -1.95 -0.71 3.51; H7 -1.83 -1.78 3.76; H8 -2.62 -0.26 4.27; H9 -2.45 -0.64 2.53; Si10 0.03 0.59 2.07; F11 1.15 1.64 2.61; F12 1.59 -0.73 1.68; Co(s) -0.73 0.50 0.03; Si(s) 1.06 -0.94 -0.02"}}, "notes": ["In RPBE the top lies below the reactants or the products, so the barrier is only the rise to the higher of those."], "notes_on_the_results": {"doubts": ["SiFN(CH3)2* moves an atom of the slab by 1.32 Å, so it doesn't simply lie on the face as that was cut."]}, "run_times": ["a search for a fragment's poses with the learned potential PET-MAD (102 atoms): 1,076 s on 16 vCPUs (AMD EPYC).", "a search for a step's saddles with the learned potential PET-MAD (102 atoms): 1,207 s on 16 vCPUs (Intel Xeon).", "rev-vdW-DF2 search for a saddle and its ends in our DFT code, with the learned potential PET-MAD choosing the steps (102 atoms): 894 s on 16 vCPUs (AMD EPYC).", "rev-vdW-DF2 relaxation of a slab in our DFT code (90 atoms): 25 s on 16 vCPUs (AMD EPYC).", "rev-vdW-DF2 single point on a slab in our DFT code, with a search for lower electronic states, 3 runs (90 to 102 atoms): 54 to 509 s each on 16 vCPUs (Intel Xeon).", "r²SCAN+rVV10 single point on a slab in our DFT code, with a search for lower electronic states, 2 runs (90 to 102 atoms): 204 to 262 s each on 16 vCPUs (AMD EPYC, Intel Xeon).", "optB88-vdW single point on a slab in our DFT code, with a search for lower electronic states, 2 runs (90 to 102 atoms): 86 to 232 s each on 16 vCPUs (AMD EPYC, Intel Xeon).", "RPBE single point on a slab in our DFT code, with a search for lower electronic states, 2 runs (90 to 102 atoms): 32 to 65 s each on 16 vCPUs (AMD EPYC).", "searches for saddles and their ends with a learned potential, and not DFT (102 atoms): 24 s on one shared H100.", "rev-vdW-DF2 force constants of an adsorbate by finite differences in our DFT code, 2 runs (102 atoms): 506 to 620 s each on 16 vCPUs (AMD EPYC)."]}